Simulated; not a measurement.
{"formula": "Ca2MgGa7", "space_group": "P-4m2", "property": "Bader charges", "method": {"name": "r²SCAN, with Bader's analysis of the density", "program": "our DFT code", "known_error": "In our tests on over 100 crystals, our DFT code's and VASP's mean charges of an element differed by 0.01 e in the median, and by about 0.3 e at most, in perchlorates, where our DFT code's match a calculation with all the electrons."}, "notes": ["Sites are numbered by element in the order of the structure's list, and are given only where an element's atoms differ by 0.05 e or more.", "A Bader charge is not an oxidation state: in a salt it's usually smaller, and in an alloy it also counts how the atoms share the space.", "Our own script averages the atoms' charges, and gives any maximum of the density on a bond between two like atoms of a non-metal or metalloid to those atoms.", "Electrons between the atoms, as in an electride, count as an atom's unless the density has a maximum there."], "structure": {"cell": {"a": 4.285, "c": 10.997}, "sites": [["Ca", "2g", 0, 0.5, 0.26], ["Mg", "1a", 0, 0, 0], ["Ga", "1b", 0.5, 0.5, 0], ["Ga", "1c", 0.5, 0.5, 0.5], ["Ga", "1d", 0, 0, 0.5], ["Ga", "2g", 0, 0.5, 0.6338], ["Ga", "2g", 0, 0.5, 0.8567]], "relaxed_in": "r²SCAN", "starting_structure": "a calculated one from the Alexandria database"}, "values": {"mean_charges_e": {"Ca": 1.4, "Mg": 1.5, "Ga": -0.61}, "charges_of_unlike_sites_e": {"Ga1": -0.49, "Ga2": -0.23, "Ga3": -0.23, "Ga4": -0.48, "Ga5": -1.19}, "mean_basin_volumes_Å3": {"Ca": 15.0, "Mg": 6.9, "Ga": 23.6}}, "ground_state": {"method": "r²SCAN", "program": "our DFT code", "energy_above_hull_meV_per_atom": 4, "magnetic_order": "none"}, "run_times": {"this_property": ["Our DFT code, r²SCAN single point with Bader charges (10 atoms, 432 k-points): 37 s on 4 vCPUs (AMD EPYC)."]}}